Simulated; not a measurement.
{"material": "amorphous SiO₂/largely crystalline HfO₂ with an oxide layer of 50% Sr and 50% Zr", "family": "dipole layers between amorphous silica and largely crystalline hafnia", "design": {"dopant": "Zr", "codopant": "Sr", "share": 50}, "added_cations_1e14_per_cm2": {"Sr": 3.63, "Zr": 3.63}, "method": "Learned potentials made this structure. NEP89 quenched the two films, and PET-MAD relaxed them, and then, with every mass set to 25 u, melted the middle of the stack at 5000 K, held it at 3200 K for 4.5 ps, cooled it to 1400 K in 9 ps and then to 100 K, and relaxed it. r²SCAN at 500 eV (PAW, Γ point, dipole correction) then relaxed it for up to 12 steps, towards 0.12 eV/Å. Atoms tagged 0 stayed where the potentials put them, and those tagged 2 moved as one body. The undoped stacks' and crystalline oxides' values were calculated beforehand in the DFT code, with the same PAW files. A threshold shift is the vacuum step of a blank, which is the same stack with a layer of HfO₂, less this stack's.", "check_against_measurements": "This method missed its check: for six elements, differences between mean shifts were 0.32 V off, where 0.25 was allowed and predicting no change gives 0.44. That supports a large change's direction, and not its size. The other quantities are unchecked. Measured with Sr alone, in other stacks: the most negative of five caps of unknown dose (Kirsch et al., Applied Physics Letters, 2008), whose shifts were 0.25 to 0.6 V in size (Sivasubramani et al., VLSI Symposium 2007). No measured shift was compared for Zr.", "limits": "There is no silicon channel, gate metal or fixed charge, and the layer was put at the interface by hand. The potentials have no explicit long-range electrostatics. PET-MAD's energies favour large dipoles more than r²SCAN's do, so it probably exaggerates differences between layers. The slab's free faces can set its gap. The melt's height is fixed by an assumed volume for each oxide, which the added thickness mostly repeats.", "note": "This is one small glass. Its step scatters from glass to glass by 0.6 to 1.2 V, depending on the layer, so only the mean of many is a prediction. A state's shares are as the DFT code divides it among the atoms, and another division would give other shares.", "zero_of_the_shifts": "The blank only adds HfO₂ to HfO₂, which should shift nothing, yet its vacuum step lies 0.26 ± 0.05 V from that of the stack with no layer, for an unknown cause. So the zero of these shifts is unsure by about that much, and those from the blank were mostly more negative than the measured ones.", "threshold_shift_of_all_cells_V": {"mean": -0.602, "standard_error": 0.078, "cells": 128, "mean_from_the_stack_with_no_layer": -0.338}, "r2SCAN": {"vacuum_step_hafnia_less_silica_eV": -0.486, "slab_gap_eV": 4.15, "highest_filled_state_shares": {"O": 0.95, "Si": 0.0, "Hf": 0.05, "Sr": 0.0, "Zr": 0.0}, "lowest_empty_state_shares": {"O": 0.4, "Si": 0.03, "Hf": 0.04, "Sr": 0.03, "Zr": 0.5}, "threshold_shift_V": -0.684, "largest_force_left_eV_per_angstrom": 0.116, "dopants": {"Sr": {"effective_coordination_number": 5.31, "oxygen_bond_angstrom": 2.507, "share_of_its_oxygens_on_Si": 0.26, "share_of_its_oxygens_on_Hf": 0.58}, "Zr": {"effective_coordination_number": 4.66, "oxygen_bond_angstrom": 2.044, "share_of_its_oxygens_on_Si": 0.24, "share_of_its_oxygens_on_Hf": 0.59}}, "Si_O_Si_bridges": 46, "oxygens_on_one_Si": 4, "O_O_bonds": 0}, "structure_from_the_learned_potentials": {"cell_angstrom": [10.5, 10.5, 29.0], "elements": "O O O O O Si Si O O O O O O O Si O O Si O O O Si Si Si Si O O Si O O O Si O Si O O O O O O O Si O O O Si O Si O O Si Si O O Si O Si O O Si Si O O O Si O Si O O Si O Si Hf Hf Hf Hf Hf O O O O Hf O O Hf O Hf Hf Hf O O O O Hf O Hf O O O O O O O O O O O O O O O Hf Hf O Hf O Hf O O O Hf O Hf O O O O Hf O Hf O Hf Hf Hf O O O O O O O O O Hf O Sr Zr O O O Zr O O O O Sr O Sr Sr O Zr O O Zr", "tags": "11101111001111100001111010001011000001101101100001000001001011000110000121212121212221212211122211122221221121121221221211112211111121221221221111111111111111111111", "positions_angstrom": [[2.735, 8.662, 12.734], [2.313, 7.483, 10.395], [1.849, 4.554, 10.196], [6.349, 4.383, 5.849], [7.084, 8.762, 9.656], [2.016, 7.394, 11.972], [2.986, 4.753, 11.287], [4.289, 5.025, 10.401], [3.03, 7.819, 6.201], [0.044, 4.913, 8.579], [10.457, 0.378, 9.922], [7.903, 2.97, 12.307], [6.468, 2.902, 10.032], [5.107, 7.292, 11.462], [2.364, 10.107, 12.065], [4.617, 9.996, 6.37], [5.6, 1.878, 5.855], [1.66, 4.864, 8.636], [2.139, 3.711, 7.603], [2.616, 5.904, 12.443], [8.039, 7.819, 12.188], [6.549, 3.38, 11.578], [2.461, 8.803, 9.467], [7.954, 4.515, 6.113], [5.57, 6.048, 10.64], [3.749, 8.804, 8.55], [10.024, 2.492, 7.535], [2.183, 3.877, 5.983], [6.44, 5.01, 11.654], [4.959, 3.397, 7.929], [0.795, 10.338, 12.386], [9.392, 3.418, 11.723], [3.728, 3.622, 5.553], [8.817, 10.15, 6.249], [9.662, 0.844, 5.518], [1.021, 2.878, 5.387], [1.15, 9.013, 8.548], [5.42, 2.49, 12.393], [6.331, 6.333, 9.238], [2.187, 6.271, 8.041], [9.879, 4.613, 12.655], [3.95, 2.14, 11.8], [5.723, 0.973, 8.328], [9.554, 8.425, 10.009], [2.632, 10.05, 10.486], [6.803, 7.678, 8.4], [1.872, 5.429, 5.574], [10.202, 9.527, 9.032], [5.679, 7.827, 7.231], [3.271, 0.872, 12.594], [5.149, 3.364, 6.301], [10.038, 2.383, 5.907], [9.385, 9.998, 7.751], [8.171, 4.303, 7.729], [5.798, 0.552, 6.746], [4.063, 2.011, 10.18], [9.48, 3.697, 8.477], [8.848, 3.365, 5.367], [10.2, 2.022, 12.029], [4.233, 8.568, 7.036], [8.214, 8.778, 10.891], [9.227, 3.402, 10.071], [7.244, 10.468, 6.366], [8.555, 5.945, 5.597], [9.135, 7.288, 6.316], [3.018, 3.416, 12.206], [5.28, 2.324, 9.103], [8.223, 7.359, 7.675], [0.26, 7.228, 6.494], [1.817, 6.752, 6.529], [8.934, 8.699, 5.515], [10.083, 0.512, 11.49], [0.919, 1.309, 23.197], [4.965, 4.712, 19.369], [3.514, 3.059, 22.112], [10.264, 8.338, 19.428], [8.762, 6.559, 22.089], [4.746, 9.633, 14.713], [2.397, 4.807, 21.816], [7.343, 9.386, 16.425], [7.642, 4.81, 21.804], [2.262, 3.111, 18.345], [4.885, 3.063, 23.585], [7.327, 10.053, 23.622], [6.179, 1.307, 23.208], [8.934, 9.939, 19.826], [3.515, 6.56, 22.109], [5.239, 4.099, 16.091], [8.76, 10.058, 22.088], [2.071, 3.056, 23.633], [1.126, 1.404, 17.803], [0.919, 2.964, 19.845], [1.415, 8.148, 18.294], [6.179, 4.808, 23.205], [10.129, 3.058, 23.564], [0.923, 4.806, 23.199], [0.903, 10.153, 19.719], [6.849, 8.025, 18.658], [8.887, 3.041, 19.928], [4.924, 1.315, 21.626], [4.924, 8.309, 21.625], [7.328, 6.559, 23.62], [2.07, 6.559, 23.625], [3.659, 10.061, 20.017], [7.643, 8.308, 21.801], [10.171, 1.312, 21.607], [4.19, 9.045, 17.86], [9.49, 8.002, 17.513], [10.172, 8.313, 21.609], [4.552, 2.417, 15.491], [1.615, 3.636, 15.393], [6.181, 8.306, 23.204], [7.592, 3.095, 18.109], [7.327, 3.06, 23.622], [0.923, 8.31, 23.196], [4.256, 6.576, 19.85], [3.512, 10.062, 22.108], [4.883, 10.062, 23.58], [4.324, 5.137, 14.637], [2.068, 10.059, 23.629], [2.353, 10.139, 18.322], [9.457, 6.536, 19.93], [5.004, 1.349, 19.444], [6.376, 4.925, 17.925], [10.13, 6.56, 23.563], [4.883, 6.56, 23.585], [3.636, 3.124, 19.953], [5.094, 8.434, 19.552], [6.314, 1.271, 17.794], [0.737, 7.933, 16.275], [1.288, 4.871, 18.239], [10.203, 4.678, 19.387], [8.76, 3.06, 22.089], [10.26, 1.336, 19.429], [2.396, 1.311, 21.814], [10.172, 4.807, 21.611], [3.555, 1.334, 18.031], [2.398, 8.312, 21.815], [4.922, 4.813, 21.626], [8.075, 6.509, 14.965], [10.127, 10.064, 23.562], [7.643, 1.308, 21.81], [6.178, 3.042, 19.643], [7.538, 10.197, 18.283], [2.074, 9.58, 16.26], [2.5, 1.332, 15.223], [7.46, 7.424, 16.767], [8.823, 1.303, 17.963], [8.617, 10.258, 11.6], [0.482, 7.362, 12.295], [9.539, 7.246, 13.656], [3.92, 4.236, 17.652], [7.15, 3.258, 16.025], [0.348, 6.211, 14.995], [6.192, 10.213, 19.792], [9.431, 4.191, 15.275], [10.098, 8.706, 14.809], [5.983, 7.019, 13.575], [6.348, 0.915, 15.182], [5.591, 7.131, 16.093], [4.027, 8.43, 15.984], [2.567, 6.997, 15.73], [9.124, 4.374, 17.718], [2.292, 5.262, 14.676]]}, "structure_after_r2SCAN": {"cell_angstrom": [10.5, 10.5, 29.0], "elements": "O O O O O Si Si O O O O O O O Si O O Si O O O Si Si Si Si O O Si O O O Si O Si O O O O O O O Si O O O Si O Si O O Si Si O O Si O Si O O Si Si O O O Si O Si O O Si O Si Hf Hf Hf Hf Hf O O O O Hf O O Hf O Hf Hf Hf O O O O Hf O Hf O O O O O O O O O O O O O O O Hf Hf O Hf O Hf O O O Hf O Hf O O O O Hf O Hf O Hf Hf Hf O O O O O O O O O Hf O Sr Zr O O O Zr O O O O Sr O Sr Sr O Zr O O Zr", "tags": "11101111001111100001111010001011000001101101100001000001001011000110000121212121212221212211122211122221221121121221221211112211111121221221221111111111111111111111", "positions_angstrom": [[2.695, 8.59, 12.719], [2.399, 7.428, 10.356], [1.844, 4.535, 10.189], [6.349, 4.383, 5.849], [7.081, 8.746, 9.651], [2.028, 7.314, 11.918], [2.984, 4.71, 11.28], [4.294, 4.944, 10.384], [3.03, 7.819, 6.201], [0.044, 4.913, 8.579], [10.426, 0.367, 9.943], [7.875, 2.926, 12.272], [6.475, 2.866, 9.994], [5.086, 7.248, 11.388], [2.343, 10.04, 12.057], [4.617, 9.996, 6.37], [5.6, 1.878, 5.855], [1.66, 4.864, 8.636], [2.139, 3.711, 7.603], [2.626, 5.844, 12.431], [8.072, 7.658, 12.078], [6.53, 3.353, 11.532], [2.459, 8.766, 9.459], [7.954, 4.515, 6.113], [5.553, 6.004, 10.572], [3.749, 8.804, 8.55], [10.024, 2.492, 7.535], [2.183, 3.877, 5.983], [6.468, 4.983, 11.572], [4.959, 3.397, 7.929], [0.786, 10.311, 12.401], [9.354, 3.363, 11.675], [3.728, 3.622, 5.553], [8.817, 10.15, 6.249], [9.662, 0.844, 5.518], [1.021, 2.878, 5.387], [1.15, 9.013, 8.548], [5.395, 2.47, 12.322], [6.323, 6.303, 9.184], [2.187, 6.271, 8.041], [9.81, 4.62, 12.54], [3.923, 2.095, 11.763], [5.723, 0.973, 8.328], [9.556, 8.399, 9.964], [2.592, 10.006, 10.482], [6.803, 7.678, 8.4], [1.872, 5.429, 5.574], [10.202, 9.527, 9.032], [5.679, 7.827, 7.231], [3.267, 0.813, 12.533], [5.149, 3.364, 6.301], [10.038, 2.383, 5.907], [9.385, 9.998, 7.751], [8.171, 4.303, 7.729], [5.798, 0.552, 6.746], [4.033, 1.989, 10.141], [9.48, 3.697, 8.477], [8.848, 3.365, 5.367], [10.151, 1.981, 12.06], [4.233, 8.568, 7.036], [8.232, 8.708, 10.869], [9.223, 3.338, 10.043], [7.244, 10.468, 6.366], [8.555, 5.945, 5.597], [9.135, 7.288, 6.316], [2.969, 3.353, 12.178], [5.261, 2.315, 9.093], [8.223, 7.359, 7.675], [0.26, 7.228, 6.494], [1.817, 6.752, 6.529], [8.934, 8.699, 5.515], [10.063, 0.459, 11.515], [0.894, 1.194, 22.849], [4.927, 4.601, 19.028], [3.488, 2.945, 21.764], [10.246, 8.214, 19.13], [8.737, 6.445, 21.741], [4.692, 9.685, 14.513], [2.372, 4.693, 21.469], [7.393, 9.196, 16.164], [7.617, 4.696, 21.456], [2.213, 3.052, 17.841], [4.859, 2.949, 23.238], [7.301, 9.939, 23.274], [6.153, 1.193, 22.86], [8.915, 9.816, 19.482], [3.489, 6.446, 21.762], [5.378, 3.973, 15.796], [8.735, 9.944, 21.74], [2.046, 2.942, 23.286], [1.096, 1.214, 17.453], [0.902, 2.86, 19.389], [1.428, 8.014, 18.055], [6.154, 4.694, 22.858], [10.104, 2.944, 23.216], [0.898, 4.692, 22.851], [0.88, 10.036, 19.428], [6.852, 7.879, 18.404], [8.877, 2.922, 19.599], [4.899, 1.201, 21.279], [4.899, 8.195, 21.278], [7.302, 6.445, 23.272], [2.044, 6.445, 23.278], [3.628, 9.966, 19.672], [7.618, 8.194, 21.454], [10.146, 1.198, 21.26], [4.19, 8.943, 17.551], [9.514, 7.782, 17.226], [10.146, 8.198, 21.261], [4.686, 2.321, 15.165], [1.819, 3.384, 15.583], [6.155, 8.192, 22.856], [7.606, 2.961, 17.865], [7.302, 2.946, 23.274], [0.898, 8.196, 22.849], [4.227, 6.46, 19.508], [3.487, 9.948, 21.761], [4.858, 9.948, 23.233], [4.435, 5.011, 14.359], [2.043, 9.945, 23.282], [2.309, 10.004, 18.025], [9.406, 6.422, 19.616], [4.951, 1.239, 19.086], [6.41, 4.838, 17.618], [10.105, 6.446, 23.216], [4.858, 6.446, 23.238], [3.599, 3.026, 19.548], [5.082, 8.311, 19.231], [6.302, 1.155, 17.48], [0.779, 7.683, 16.047], [1.305, 4.881, 17.948], [10.219, 4.593, 19.074], [8.735, 2.945, 21.741], [10.266, 1.217, 19.08], [2.37, 1.197, 21.466], [10.146, 4.693, 21.263], [3.53, 1.207, 17.63], [2.373, 8.198, 21.468], [4.896, 4.699, 21.278], [8.115, 6.207, 14.8], [10.102, 9.95, 23.215], [7.617, 1.194, 21.463], [6.14, 2.93, 19.313], [7.514, 10.075, 17.976], [2.064, 9.359, 15.972], [2.717, 1.096, 15.092], [7.498, 7.206, 16.577], [8.807, 1.186, 17.631], [8.61, 10.176, 11.618], [0.477, 7.268, 12.07], [9.587, 6.84, 13.435], [3.948, 4.167, 17.257], [7.258, 3.098, 15.756], [0.48, 5.888, 14.791], [6.149, 10.099, 19.463], [9.486, 3.924, 15.13], [10.136, 8.338, 14.556], [6.078, 6.855, 13.43], [6.461, 0.786, 14.91], [5.632, 7.066, 15.81], [4.054, 8.343, 15.698], [2.663, 6.801, 15.592], [9.113, 4.29, 17.442], [2.439, 5.036, 14.717]]}, "run_times": ["melt and quench of 2 cells with the learned potential PET-MAD, 64 runs (164 atoms): 3,184 to 4,962 s each on 4 vCPUs (AMD EPYC, Intel Xeon).", "r²SCAN relaxation, 128 runs (164 atoms): 120 to 1,260 s each on 16 vCPUs (AMD EPYC, Intel Xeon).", "HSE06 single point, 4 runs (164 atoms): 461 to 1,024 s each on 16 vCPUs (AMD EPYC, Intel Xeon)."]}